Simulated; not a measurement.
{"formula": "Gd2Ti2O7", "space_group": "Fd-3m", "property": "dielectric response", "method": {"name": "PBEsol perturbation theory, at 0 K, in its magnetic order and averaged over that order's domains", "program": "dft", "known_error": "In our tests of PBEsol on magnetic insulators, nearly all with a U, the electronic permittivity was typically 17% above the measured one (17 crystals, whose mean errors ran from 5 to 40%), and the static one typically 15% off, mostly too high, and at worst by about 43% (19, many measured at room temperature)."}, "notes": ["The indices and the reflectance, at normal incidence, hold well below the gap and above the vibrations, and the polarisability is by Clausius and Mossotti's relation.", "Tensors have x along a and y in the plane of a and b, and a Born tensor is that of the atom at its site's listed position, with a row for each direction of the field. An element's sites are numbered in the structure's order.", "The listed frequencies are harmonic, at Γ and transverse, with each degenerate set given once, and a negative one is imaginary. Stability away from Γ wasn't calculated.", "The remaining notes are on the crystal's structure and ground state.", "In a wide-gap oxide of Ti, V, Nb, Ta, Mo or W, the gap in r²SCAN is typically 0 to 15% below the measured edge of absorption, by our tests.", "r²SCAN can choose the wrong magnetic order, or give one to a crystal that really has none."], "caution": "Some of these results are doubtful; see the notes after them.", "structure": {"origin_choice": 2, "cell": {"a": 10.178}, "sites": [["Gd", "16c", 0, 0, 0], ["Ti", "16d", 0.5, 0.5, 0.5], ["O", "8a", 0.125, 0.125, 0.125], ["O", "48f", 0.4225, 0.125, 0.125]], "relaxed_in": "r²SCAN", "starting_structure": "a calculated one from the Materials Project"}, "values": {"static_permittivity": null, "electronic_permittivity": 6.24, "ionic_permittivity": null, "refractive_index": 2.5, "principal_refractive_indices": [2.499, 2.499, 2.499], "birefringence": 0.0, "reflectance_below_the_gap": 0.183, "electronic_polarisability_Å3_per_formula_unit": 19.7, "static_permittivity_tensor": null, "electronic_permittivity_tensor": [[6.24, 0, 0], [0, 6.24, 0], [0, 0, 6.24]], "born_charges_e": [{"site": "Gd", "mean": 4.07, "tensor": [[4.07, 0.09, 0.09], [0.09, 4.07, 0.09], [0.09, 0.09, 4.07]]}, {"site": "Ti", "mean": 6.65, "tensor": [[6.65, -0.16, -0.16], [-0.16, 6.65, -0.16], [-0.16, -0.16, 6.65]]}, {"site": "O1", "mean": -2.79}, {"site": "O2", "mean": -3.11, "tensor": [[-2.53, 0, 0], [0, -3.4, -1.48], [0, -1.48, -3.4]]}], "infrared_active_frequencies_cm-1": [37, 103, 159, 229, 353, 419, 508], "permittivity_that_each_adds": null, "other_optical_frequencies_cm-1": [-14, 30, 71, 172, 248, 262, 279, 301, 314, 341, 391, 429, 451, 491, 526, 556, 560, 757], "highest_polar_longitudinal_frequency_cm-1": 687}, "measured": ["Measured on Gd2Ti2O7 (Fd-3m): refractive index 2.34 (film, approximate)."], "ground_state": {"method": "r²SCAN", "program": "dft", "energy_above_hull_meV_per_atom": 0, "magnetic_order": "antiferromagnetic"}, "notes_on_the_results": {"notes": ["Perturbation theory here doesn't take r²SCAN with spin, so the crystal was relaxed again in PBEsol. These results are for that crystal, and the structure that is given is the one from which it began. The new cell is 1.6% smaller, and its gap on the k-mesh is 2.74 eV.", "The static permittivity is too unsure to count as a result. It rests on a polar vibration so soft, at 37 cm⁻¹, that a small error in the forces would change it by more than a fifth. As calculated, the static permittivity would be 521.", "The lowest optical vibration's kinetic energy is 59% Ti and 41% Gd, and the highest one's 100% O.", "The lowest vibration at Γ, at 14i cm⁻¹, is too near zero to tell whether the crystal would distort.", "The structure's symmetry forbids piezoelectricity.", "The remaining notes are on the crystal's structure and ground state.", "Learned potentials relaxed some other structures of this formula and put them higher, and DFT didn't calculate them, so one may still be lower."]}, "run_times": {"this_property": ["PBEsol single point, 2 runs (22 atoms, spin-polarised): 35 s (4×4×4 k-mesh) and 91 s (144 k-points) on 4 vCPUs (AMD EPYC).", "PBEsol relaxation (22 atoms, 4×4×4 k-mesh, spin-polarised, 5 steps): 54 s on 16 vCPUs (AMD EPYC).", "PBEsol single point with band energies, 2 runs (22 atoms, 144 k-points, spin-polarised): 18 s (bands at 8 k-points) and 43 s (bands at 54 k-points) on 16 vCPUs (AMD EPYC).", "PBEsol DFPT Γ-point phonons, permittivity and Born charges with their ground state (22 atoms, 75 k-points, 144-point k-mesh for the field's response in a reduced basis, spin-polarised): 16 min on 16 vCPUs (AMD EPYC).", "Together these used 4.8 vCPU-hours."]}}